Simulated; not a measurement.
{"formula": "CaYbNi4Ge2", "space_group": "P-6m2", "property": "plasma frequency and Fermi velocity", "method": {"name": "r²SCAN", "program": "The DFT code and BoltzTraP2 26.3.1", "known_error": "In our tests on 28 metals, its plasma frequencies missed the measured ones by 13% in the median and were mostly too high, most of all in the magnets Fe and FeSn, at 1.7 and 2.6 times the measured."}, "notes": ["BoltzTraP2 interpolated the bands from 1920 irreducible k-points. The sums over the Fermi surface are at 300 K, without spin–orbit coupling. The plasma frequency is Drude's, unscreened. All electrons are taken to have one mean free path λ, which isn't calculated. Correlations that make electrons heavier are left out.", "The remaining notes are on the crystal's structure and ground state.", "r²SCAN binds trivalent Yb too weakly, by about 0.6 eV for each Yb atom beyond its usual error, and divalent YbCl₂ by 0.4, in our tests against measurement. It also puts Yb's filled 4f levels too high, which narrows the gap of a compound of divalent Yb or closes it."], "caution": "The crystal's structure or ground state is in some doubt; see the notes after the results.", "structure": {"cell": {"a": 4.044, "c": 9.582}, "sites": [["Ca", "1a", 0, 0, 0], ["Yb", "1d", "1/3", "2/3", 0.5], ["Ni", "2g", 0, 0, 0.2983], ["Ni", "2h", "1/3", "2/3", 0.2126], ["Ge", "2i", "2/3", "1/3", 0.2546]], "relaxed_in": "r²SCAN", "starting_structure": "a calculated one from the Open Quantum Materials Database"}, "values": {"plasma_frequency_eV": 4.8, "rms_fermi_velocity_1e5_m_per_s": 4.46, "resistivity_times_mean_free_path_1e-16_ohm_m2": 10.3, "lowest_plasma_frequency_eV": 2.65, "highest_plasma_frequency_eV": 5.58, "resistivity_times_mean_free_path_along_best_axis_1e-16_ohm_m2": 7.88, "resistivity_times_mean_free_path_along_worst_axis_1e-16_ohm_m2": 27.8}, "ground_state": {"method": "r²SCAN", "program": "dft", "energy_above_hull_meV_per_atom": 32, "magnetic_order": "none", "kind_of_order_is_decided_in_this_method": false}, "notes_on_the_results": {"notes": ["The plasma frequency is 5.58 eV in the ab plane and 2.65 along c, with a root mean square of 4.80. On their own k-mesh, these sums have 0.75 states per eV and atom at the Fermi level.", "The resistivity times λ is 7.88 × 10⁻¹⁶ Ω m² in the ab plane and 27.8 along c, with a harmonic mean of 10.3.", "The remaining notes are on the crystal's structure and ground state.", "The magnetic order is undecided, since the lowest states are too close to rank with confidence.", "Spin–orbit coupling takes the ground state's density of states at the Fermi level from 0.76 to 1.40 per eV per atom. So large a change may come from a sharp peak, and is then unreliable."]}, "run_times": {"this_property": ["r²SCAN single point with band energies, 2 runs (8 atoms, 400 k-points): 14 s (bands at 57 k-points) and 19 s (bands at 120 k-points) on 4 vCPUs (AMD EPYC).", "r²SCAN single point with band energies, 8 runs (8 atoms, 400 k-points): from 19 s (bands at 960 k-points) to 75 s (bands at 320 k-points) on 16 vCPUs, summing to 4.2 min.", "BoltzTraP2, band interpolation and Boltzmann transport, 5 runs (8 atoms, 12 bands): from 10 s (57 irreducible k-points) to 50 s (1,920 irreducible k-points) on 4 vCPUs (AMD EPYC), summing to 1.8 min.", "Together these used 77 vCPU-minutes."]}}